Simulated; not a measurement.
{"formula": "BaCa2SbAs", "space_group": "P4mm", "property": "electronic permittivity and Born charges", "method": {"name": "HSE06 perturbation theory, with the ions held, on the structure from r²SCAN+rVV10", "program": "dft", "known_error": "In our tests of HSE06 on 19 crystals without moments, the electronic permittivity was typically 2% from the measured one, and at worst 35% too low."}, "notes": ["The indices and the reflectance, at normal incidence, hold well below the gap and above the vibrations, and the polarisability is by Clausius and Mossotti's relation. A single permittivity is a mean over directions, and the single index and the reflectance follow from the mean electronic permittivity. The principal indices are listed lowest first, and the birefringence is their spread.", "Tensors have x along a and y in the plane of a and b, and a Born tensor is that of the atom at its site's listed position, with a row for each direction of the field.", "The structure's stability wasn't tested in HSE06.", "The values leave out spin–orbit coupling.", "The remaining notes are on the crystal's structure and ground state.", "The gap in r²SCAN+rVV10 is typically 20 to 30% too narrow, by our tests."], "structure": {"cell": {"a": 5.238, "c": 7.179}, "sites": [["Ba", "1a", 0, 0, 0], ["Ca", "2c", 0.5, 0, 0.4251], ["Sb", "1b", 0.5, 0.5, 0.1576], ["As", "1a", 0, 0, 0.5666]], "relaxed_in": "r²SCAN+rVV10", "starting_structure": "a calculated one from the Alexandria database"}, "values": {"electronic_permittivity": 6.09, "refractive_index": 2.47, "principal_refractive_indices": [2.398, 2.503, 2.503], "birefringence": 0.105, "reflectance_below_the_gap": 0.179, "electronic_polarisability_Å3_per_formula_unit": 29.6, "electronic_permittivity_tensor": [[6.27, 0, 0], [0, 6.27, 0], [0, 0, 5.75]], "born_charges_e": [{"site": "Ba", "mean": 2.47, "tensor": [[2.22, 0, 0], [0, 2.22, 0], [0, 0, 2.98]]}, {"site": "Ca", "mean": 1.63, "tensor": [[2.05, 0, 0], [0, 1.8, 0], [0, 0, 1.04]]}, {"site": "Sb", "mean": -2.78, "tensor": [[-3.25, 0, 0], [0, -3.25, 0], [0, 0, -1.85]]}, {"site": "As", "mean": -2.95, "tensor": [[-2.82, 0, 0], [0, -2.82, 0], [0, 0, -3.21]]}]}, "ground_state": {"method": "r²SCAN+rVV10", "program": "dft", "energy_above_hull_meV_per_atom": 120, "magnetic_order": "none"}, "run_times": {"this_property": ["HSE06 single point (5 atoms, 36 k-points): 12 s on 16 vCPUs (Intel Xeon).", "HSE06 DFPT permittivity and Born charges with their ground state (5 atoms, 36 k-points, further k-points of its own for the field's response): 3.1 min on 16 vCPUs (Intel Xeon).", "Together these used 53 vCPU-minutes."]}}